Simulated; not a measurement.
{"formula": "Hf2Zr3Al", "space_group": "Pmc2_1", "property": "relaxed structure and formation energy", "method": {"name": "r²SCAN", "program": "dft", "known_error": "On alloys and other crystals with few anions or none in our tests, it missed measured formation enthalpies by 0.05 eV per atom and volumes by 1.5% on average. Its competing phases and elements may have used any of our builds. Put on one zero, their energies agreed within 0.13 meV per atom in nine of ten, but about one magnetic run in fifty ended in another state."}, "notes": ["A learned potential took the relaxation's first steps, and DFT finished it. No distortion of lower symmetry was looked for, except any that an order of spins or orbitals brings, so the crystal may be unstable against one.", "The values with spin–orbit coupling rest on a further run, with no atom moved. All the others leave it out.", "The hull is built from a list of measured and predicted phases of these elements, in the same method. Most of those were relaxed by a learned potential and then loosely by DFT, which in a few left the potential's cell as it was.", "In our tests the cohesive energies of 22 transition metals missed by 0.4 eV per atom on average, and a compound carries its elements' errors in proportion.", "The states at the Fermi level are averaged over about 0.1 eV.", "A label such as Hf1 counts that element's sites, in the structure's order.", "The formation energy is relative to hcp Hf, ω-Zr (lower in r²SCAN than its usual form) and fcc Al.", "Our list of phases has no other structure of this formula, so none was compared."], "values": {"formation_energy_eV_per_atom": -0.128, "energy_above_hull_meV_per_atom": 84, "cohesive_energy_eV_per_atom": 5.69, "band_gap_eV": 0.0, "states_at_fermi_level_per_eV_per_atom": 0.99, "unenhanced_sommerfeld_coefficient_mJ_per_K2_per_mol_of_atoms": 2.33, "density_g_per_cm3": 8.35, "volume_Å3_per_atom": 21.81, "magnetic_order": "none", "formation_energy_with_spin_orbit_eV_per_atom": -0.13, "band_gap_with_spin_orbit_eV": 0.0, "states_at_fermi_level_with_spin_orbit_per_eV_per_atom": 0.98, "dimensions_of_bonding": 3, "is_polar": true, "nearest_neighbours_Å": {"Zr–Zr": 2.97, "Hf–Al": 2.98, "Hf–Zr": 3.11}, "neighbours": {"Hf1": "8 Zr at 3.13 to 3.27 Å and 4 Hf (2 at 3.13 and 2 at 3.20 Å) [anticuboctahedron]", "Hf2": "3 Al (1 at 2.98, 1 at 3.04 and 1 at 3.19 Å), 7 Zr at 3.11 to 3.35 Å and 2 Hf at 3.13 Å [anticuboctahedron]", "Zr1": "5 Zr (4 at 2.97 to 3.10 and 1 at 3.58 Å), 2 Al at 3.07 Å and 5 Hf at 3.13 to 3.21 Å [anticuboctahedron]", "Zr2": "5 Zr (4 at 2.97 to 3.03 and 1 at 3.58 Å), 4 Al (2 at 3.05 and 2 at 3.08 Å) and 3 Hf (2 at 3.21 and 1 at 3.27 Å)", "Zr3": "4 Zr (2 at 3.10 and 2 at 3.19 Å), 1 Al at 3.11 Å and 7 Hf at 3.11 to 3.35 Å [anticuboctahedron]", "Al": "3 Hf (1 at 2.98, 1 at 3.04 and 1 at 3.19 Å), 7 Zr at 3.05 to 3.11 Å and 2 Al at 3.17 Å [anticuboctahedron]"}, "lowest_mixture_of_other_formulas": [{"formula": "HfZr2", "space_group": "P6/mmm", "share_of_atoms": 0.417, "formation_energy_eV_per_atom": -0.03, "structure_is_from": "OQMD"}, {"formula": "Zr4Al3", "space_group": "P6/mmm", "share_of_atoms": 0.389, "formation_energy_eV_per_atom": -0.512, "structure_is_from": "the Materials Project"}, {"formula": "Hf", "share_of_atoms": 0.194}], "energy_above_that_mixture_meV_per_atom": 84}, "structure": {"cell": {"a": 5.061, "b": 9.35, "c": 5.53}, "sites": [["Hf", "2a", 0, 0.0866, 0], ["Hf", "2b", 0.5, 0.2639, 0.1427], ["Zr", "2a", 0, 0.2478, 0.4989], ["Zr", "2a", 0, 0.4343, 0.9329], ["Zr", "2b", 0.5, 0.0854, 0.6677], ["Al", "2b", 0.5, 0.4171, 0.6267]], "relaxed_in": "r²SCAN", "before_relaxation": {"source": "a calculated one from the Alexandria database", "space_group": "Pmc2_1", "cell": {"a": 5.056, "b": 9.366, "c": 5.537}, "sites": [["Hf", "2a", 0, 0.0873, 0], ["Hf", "2b", 0.5, 0.2641, 0.1453], ["Zr", "2a", 0, 0.2479, 0.4955], ["Zr", "2a", 0, 0.4325, 0.9378], ["Zr", "2b", 0.5, 0.0853, 0.669], ["Al", "2b", 0.5, 0.417, 0.6298]]}}, "notes_on_the_results": {"notes": ["No lower state came from starting with parallel or opposed spins."]}, "run_times": {"relaxation_and_ground_state": ["The learned potential PET-MAD, first guess at the structure, which DFT may not use (12 atoms): 9 s on 4 vCPUs (AMD EPYC).", "r²SCAN single point, 12 runs (12 atoms): from 35 s (128 k-points, light settings) to 98 s (120 k-points, spin-polarised, light settings) on 4 vCPUs (Intel Xeon), summing to 13 min.", "r²SCAN single point, 9 runs: from 12 s (12 atoms, 120 k-points, spin-polarised, light settings) to 1.8 min (24 atoms, 64 k-points, spin-polarised, light settings) on 16 vCPUs, summing to 3.7 min.", "r²SCAN relaxation (12 atoms, 150 k-points, 7 steps): 33 s on 16 vCPUs (Intel Xeon).", "r²SCAN single point with band energies (12 atoms, 180 k-points, bands at 170 k-points): 18 s on 16 vCPUs (AMD EPYC).", "r²SCAN single point with density of states (12 atoms, 72 k-points, 576-point k-mesh for the density of states): 10 s on 16 vCPUs (AMD EPYC).", "r²SCAN+SOC single point with density of states (12 atoms, 72 k-points, 576-point k-mesh for the density of states): 56 s on 16 vCPUs (AMD EPYC).", "Together these used 2.4 vCPU-hours."]}}